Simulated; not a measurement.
{"material": "amorphous Zr₀.₉Hf₀.₁O₂ on Si", "family": "amorphous insulators on silicon, germanium and other cubic channels", "design": {"channel": "Si", "host": "Zr", "guest": "Hf", "share": 0.1, "nitrogen": 0}, "what": "one periodic stack of amorphous Zr₀.₉Hf₀.₁O₂ and Si(001), with two interfaces", "formula": "Hf4Zr33O90Si88", "method": "A stack is periodic, with two abrupt interfaces on Si(001), and has no native oxide, interlayer, hydrogen or fixed charge. The insulator has just enough extra anions to take the electrons of the faces' cut bonds. The insulator was melted and quenched between the faces by the learned potential PET-MAD, with every mass set to 25 u, under restraints that keep the channel whole, its back bonds free of anions, the anions apart and the film unpolarised. Then r²SCAN relaxed it for up to about eight steps at one k-point, with the channel's inner planes held, and lined up the two sides by the potentials at their atoms. The insulator's edges are medians over 6 cells of the glass alone, which PET-MAD quenched and r²SCAN relaxed. They are from PBE0 with 1/ε∞ of exact exchange, in one snapshot of PET-MAD's zero-point and 300 K vibrations. The channel's edges are HSE06's at r²SCAN's lattice, with the valence edge raised as spin–orbit coupling raises r²SCAN's. The code is our DFT code, but for the channel's lattice and spin–orbit shift and the glass's ε∞, which are VASP's.", "check_against_measurements": {"summary": "This method failed its check, against internal photoemission from one group on 12 channels and photoemission from seven groups on silicon. Between channels, a change in the insulator's conduction edge over the channel's valence edge was 0.68 eV off (root mean square), where 0.5 was allowed and predicting no change gives 0.70. A change of insulator was 0.69 eV off for electrons, against 0.64, and 0.87 for holes, against 0.92. Without silica, both were about twice as far off as predicting no change. Against internal photoemission, the conduction edges of insulators other than silica lay 0.5 eV too low on silicon, on average, and 0.5 eV too high on germanium. Barriers for holes were 0.7 eV too high on average, and Al₂O₃'s and HfO₂'s on silicon 0.9 to 2.3 eV too high. Nine of the alloy channels weren't compared, SiGe among them. The channel's gap, which the barrier for electrons subtracts, is unchecked, as are the density, the permittivity and the bonds.", "properties": {}}, "caveats": ["The potential feels no long-range field, and it sets where the ions near the interface end up, and so the interface's dipole. Melting eight pairs again in r²SCAN moved their mean barriers by up to 0.7 eV, and the standard errors leave that out.", "A stack has a gap if r²SCAN gives it over 0.3 eV at its one k-point. The others are averaged in, and the mean is unsound if they are the majority.", "By our own rule, a cell is partly crystallised if its cations' strongest Bragg peak is over half a perfect crystal's. Glassy ones have 0.15 to 0.4 of it, and some lie between.", "The hybrid's gaps of these glasses can miss those of real films by about 2 eV either way. Silica's is 9.9 eV against a measured 8.9 (Afanas'ev and Stesmans, 2000)."], "why_null": "On silicon, melts by this potential put the conduction edges of Al₂O₃, AlN and ZrO₂ 0.9 to 1.7 eV below those from internal photoemission, so such melts' barriers are left null where the cations are mostly Al or mostly Zr.", "against_photoemission": "This very pair wasn't compared. In the check's ZrO₂ on Si, the insulator's conduction edge over the channel's valence edge is 0.57 eV below the median of 3 series of measurements (whose values span 1.0 eV), and the barrier for holes is 0.30 eV above the median of 3 series of measurements (whose values span 0.6 eV). This design may miss by another amount.", "this_stack": {"electron_barrier_ev": null, "hole_barrier_ev": null, "r2scan_gap_at_one_k_point_ev": 1.218}, "mean_of_all_stacks": {"electron_barrier_ev": null, "hole_barrier_ev": null, "percent_with_a_gap": 100.0}, "partly_crystallised": false, "strongest_bragg_peak_of_the_cations": 0.352, "mean_atom_of_the_channel_faces": {"bonds_to_insulator_anions": 2.0, "bonds_to_insulator_cations": 0.0, "bonds_along_the_face": 0.0, "share_with_under_four_bonds": 0.0}, "largest_force_left_ev_angstrom": 0.099, "quench_ps": 14.1, "structure_from_learned_potential": {"lattice_angstrom": [[10.88, 0.0, 0.0], [0.0, 10.88, 0.0], [0.0, 0.0, 30.183]], "sites_fractional": [["Si", 0.0164, 0.0254, 0.4497], ["Si", 0.2353, 0.2216, 0.4487], ["Si", 0.015, 0.5151, 0.4463], ["Si", 0.2263, 0.7187, 0.4512], ["Si", 0.5176, 0.0184, 0.4453], ["Si", 0.7226, 0.2237, 0.4555], ["Si", 0.5103, 0.5312, 0.4549], ["Si", 0.7358, 0.7206, 0.4494], ["Si", 0.1273, 0.3696, 0.4059], ["Si", 0.3767, 0.1244, 0.4015], ["Si", 0.1233, 0.8733, 0.4087], ["Si", 0.3748, 0.6268, 0.405], ["Si", 0.6169, 0.3745, 0.4119], ["Si", 0.8701, 0.1294, 0.4066], ["Si", 0.6325, 0.8729, 0.4062], ["Si", 0.8723, 0.6188, 0.4022], ["Si", 0.9977, 0.2506, 0.3608], ["Si", 0.2479, 0.9949, 0.3607], ["Si", 0.9991, 0.7512, 0.361], ["Si", 0.251, 0.4977, 0.3608], ["Si", 0.5009, 0.2553, 0.3607], ["Si", 0.7529, 0.9996, 0.3607], ["Si", 0.501, 0.753, 0.3609], ["Si", 0.7434, 0.4917, 0.3614], ["Si", 0.125, 0.125, 0.3154], ["Si", 0.375, 0.375, 0.3154], ["Si", 0.125, 0.625, 0.3154], ["Si", 0.375, 0.875, 0.3154], ["Si", 0.625, 0.125, 0.3154], ["Si", 0.875, 0.375, 0.3154], ["Si", 0.625, 0.625, 0.3154], ["Si", 0.875, 0.875, 0.3154], ["Si", 0.0, 0.0, 0.2703], ["Si", 0.25, 0.25, 0.2703], ["Si", 0.0, 0.5, 0.2703], ["Si", 0.25, 0.75, 0.2703], ["Si", 0.5, 0.0, 0.2703], ["Si", 0.75, 0.25, 0.2703], ["Si", 0.5, 0.5, 0.2703], ["Si", 0.75, 0.75, 0.2703], ["Si", 0.125, 0.375, 0.2253], ["Si", 0.375, 0.125, 0.2253], ["Si", 0.125, 0.875, 0.2253], ["Si", 0.375, 0.625, 0.2253], ["Si", 0.625, 0.375, 0.2253], ["Si", 0.875, 0.125, 0.2253], ["Si", 0.625, 0.875, 0.2253], ["Si", 0.875, 0.625, 0.2253], ["Si", 0.0, 0.25, 0.1802], ["Si", 0.25, 0.0, 0.1802], ["Si", 0.0, 0.75, 0.1802], ["Si", 0.25, 0.5, 0.1802], ["Si", 0.5, 0.25, 0.1802], ["Si", 0.75, 0.0, 0.1802], ["Si", 0.5, 0.75, 0.1802], ["Si", 0.75, 0.5, 0.1802], ["Si", 0.125, 0.125, 0.1352], ["Si", 0.375, 0.375, 0.1352], ["Si", 0.125, 0.625, 0.1352], ["Si", 0.375, 0.875, 0.1352], ["Si", 0.625, 0.125, 0.1352], ["Si", 0.875, 0.375, 0.1352], ["Si", 0.625, 0.625, 0.1352], ["Si", 0.875, 0.875, 0.1352], ["Si", 0.9994, 0.0008, 0.0881], ["Si", 0.2485, 0.2522, 0.0886], ["Si", 0.006, 0.495, 0.0913], ["Si", 0.2446, 0.7558, 0.0877], ["Si", 0.5064, 0.995, 0.0906], ["Si", 0.7455, 0.2526, 0.0914], ["Si", 0.4946, 0.5049, 0.0877], ["Si", 0.7493, 0.7509, 0.0893], ["Si", 0.1288, 0.3818, 0.041], ["Si", 0.3761, 0.118, 0.0487], ["Si", 0.1111, 0.8725, 0.0386], ["Si", 0.3738, 0.6373, 0.0408], ["Si", 0.6174, 0.3704, 0.0452], ["Si", 0.8745, 0.135, 0.0464], ["Si", 0.634, 0.879, 0.041], ["Si", 0.8769, 0.6175, 0.0497], ["Si", 0.9751, 0.2778, 0.9998], ["Si", 0.2699, 0.9819, 0.0016], ["Si", 0.9912, 0.7198, 0.9953], ["Si", 0.2232, 0.539, 0.9961], ["Si", 0.5137, 0.2211, 0.0015], ["Si", 0.7403, 0.0335, 0.9975], ["Si", 0.4847, 0.7844, 0.9947], ["Si", 0.767, 0.4779, 0.0063], ["O", 0.1178, 0.6181, 0.4587], ["O", 0.1313, 0.7129, 0.6704], ["O", 0.7141, 0.1562, 0.6732], ["O", 0.3983, 0.1891, 0.807], ["O", 0.8142, 0.0798, 0.5962], ["O", 0.263, 0.6711, 0.7636], ["Zr", 0.3863, 0.4934, 0.767], ["Zr", 0.9209, 0.1708, 0.795], ["O", 0.0473, 0.0771, 0.6209], ["O", 0.6169, 0.1182, 0.4665], ["O", 0.1024, 0.8674, 0.7666], ["O", 0.8308, 0.2804, 0.8939], ["Zr", 0.8734, 0.5178, 0.7545], ["Zr", 0.9124, 0.4308, 0.8682], ["O", 0.5416, 0.9553, 0.632], ["O", 0.7839, 0.2739, 0.5013], ["O", 0.08, 0.8009, 0.8602], ["Zr", 0.4132, 0.4481, 0.6526], ["O", 0.2171, 0.0966, 0.8652], ["O", 0.4747, 0.7528, 0.5479], ["O", 0.1584, 0.9395, 0.5572], ["O", 0.2976, 0.4932, 0.9535], ["O", 0.9636, 0.0486, 0.8513], ["O", 0.372, 0.8802, 0.9835], ["O", 0.1083, 0.6308, 0.9808], ["O", 0.0274, 0.6, 0.791], ["O", 0.2796, 0.2071, 0.6063], ["O", 0.9043, 0.6133, 0.6302], ["O", 0.0432, 0.5147, 0.7079], ["O", 0.236, 0.3416, 0.7651], ["Zr", 0.7388, 0.5002, 0.6361], ["Zr", 0.8696, 0.7846, 0.6622], ["Zr", 0.1326, 0.9562, 0.832], ["Zr", 0.642, 0.5576, 0.8305], ["O", 0.7303, 0.6359, 0.774], ["Zr", 0.0901, 0.5518, 0.6353], ["O", 0.7841, 0.5333, 0.5618], ["O", 0.2289, 0.9587, 0.6637], ["Hf", 0.0898, 0.6971, 0.7378], ["O", 0.0029, 0.9141, 0.6757], ["O", 0.8059, 0.443, 0.8134], ["Zr", 0.3392, 0.8972, 0.5343], ["O", 0.7418, 0.1312, 0.8125], ["Zr", 0.906, 0.1271, 0.9092], ["O", 0.0385, 0.427, 0.5876], ["O", 0.945, 0.089, 0.7319], ["Zr", 0.8428, 0.7061, 0.556], ["O", 0.6649, 0.6825, 0.657], ["Zr", 0.3509, 0.1376, 0.9129], ["O", 0.3937, 0.0624, 0.5598], ["O", 0.4379, 0.5117, 0.5018], ["Zr", 0.1012, 0.2597, 0.6121], ["Zr", 0.6793, 0.2107, 0.6093], ["O", 0.2044, 0.178, 0.7022], ["Zr", 0.0968, 0.334, 0.717], ["O", 0.3172, 0.9881, 0.7446], ["Zr", 0.6086, 0.6604, 0.7247], ["O", 0.8718, 0.3839, 0.9848], ["O", 0.6258, 0.6254, 0.4637], ["Zr", 0.3896, 0.8286, 0.771], ["O", 0.8043, 0.0165, 0.9483], ["O", 0.4307, 0.9495, 0.4807], ["O", 0.1299, 0.12, 0.4624], ["O", 0.961, 0.4723, 0.4938], ["Hf", 0.369, 0.4867, 0.893], ["O", 0.7657, 0.929, 0.6793], ["O", 0.1861, 0.6538, 0.5891], ["Zr", 0.3625, 0.0402, 0.6278], ["Zr", 0.374, 0.1854, 0.7377], ["O", 0.5279, 0.9058, 0.8121], ["Zr", 0.1311, 0.01, 0.7223], ["O", 0.4463, 0.2483, 0.9549], ["O", 0.5611, 0.2385, 0.5616], ["O", 0.3082, 0.3052, 0.8857], ["O", 0.6978, 0.5594, 0.9686], ["O", 0.2044, 0.4114, 0.6561], ["Zr", 0.4628, 0.8228, 0.8751], ["O", 0.4549, 0.1298, 0.6754], ["O", 0.8123, 0.7535, 0.4943], ["Zr", 0.1575, 0.6435, 0.8444], ["O", 0.2863, 0.4825, 0.8298], ["Zr", 0.5613, 0.0853, 0.8176], ["O", 0.2735, 0.7364, 0.5027], ["O", 0.7122, 0.7898, 0.5846], ["O", 0.5393, 0.4379, 0.7919], ["O", 0.3365, 0.6739, 0.8813], ["O", 0.4933, 0.6644, 0.7849], ["Zr", 0.1482, 0.8434, 0.6185], ["Hf", 0.541, 0.7773, 0.6102], ["O", 0.3018, 0.265, 0.4942], ["O", 0.0138, 0.2037, 0.9547], ["O", 0.3569, 0.424, 0.5814], ["O", 0.3425, 0.8542, 0.6038], ["O", 0.1192, 0.1147, 0.786], ["Zr", 0.9734, 0.0288, 0.56], ["O", 0.9598, 0.8318, 0.5929], ["Zr", 0.6004, 0.0099, 0.695], ["O", 0.8062, 0.3377, 0.606], ["O", 0.5375, 0.8362, 0.72], ["O", 0.5837, 0.3905, 0.6359], ["O", 0.8892, 0.7459, 0.9559], ["O", 0.5424, 0.4938, 0.8827], ["Zr", 0.2147, 0.266, 0.8289], ["O", 0.306, 0.8615, 0.8303], ["O", 0.952, 0.9877, 0.4963], ["O", 0.6241, 0.1248, 0.9884], ["Zr", 0.7275, 0.6906, 0.9264], ["O", 0.0277, 0.2948, 0.8372], ["O", 0.0076, 0.215, 0.5526], ["Zr", 0.8918, 0.3741, 0.5424], ["O", 0.9442, 0.3313, 0.755], ["O", 0.9883, 0.2636, 0.6659], ["Hf", 0.3853, 0.2557, 0.5519], ["O", 0.7922, 0.5734, 0.8824], ["O", 0.2412, 0.0585, 0.9565], ["Zr", 0.8939, 0.0835, 0.666], ["O", 0.7542, 0.4948, 0.7016], ["O", 0.5453, 0.7679, 0.9445], ["O", 0.6219, 0.7337, 0.8664], ["O", 0.4119, 0.3547, 0.7124], ["O", 0.068, 0.5265, 0.8807], ["O", 0.5505, 0.0978, 0.7513], ["O", 0.4436, 0.6155, 0.617], ["Zr", 0.3574, 0.6013, 0.5543], ["O", 0.9027, 0.7061, 0.7195], ["O", 0.4547, 0.5728, 0.7044], ["O", 0.4774, 0.0211, 0.885]]}, "structure_after_r2scan": {"lattice_angstrom": [[10.88, 0.0, 0.0], [0.0, 10.88, 0.0], [0.0, 0.0, 30.183]], "sites_fractional": [["Si", 0.0178, 0.0259, 0.45], ["Si", 0.236, 0.2212, 0.4488], ["Si", 0.0159, 0.5152, 0.4465], ["Si", 0.2262, 0.7181, 0.4513], ["Si", 0.5192, 0.02, 0.445], ["Si", 0.723, 0.2241, 0.4556], ["Si", 0.5129, 0.5317, 0.4544], ["Si", 0.7368, 0.7205, 0.4494], ["Si", 0.1281, 0.3697, 0.4066], ["Si", 0.3772, 0.1252, 0.4017], ["Si", 0.1239, 0.8737, 0.4094], ["Si", 0.3755, 0.6274, 0.4054], ["Si", 0.6183, 0.3747, 0.4122], ["Si", 0.8711, 0.1296, 0.4072], ["Si", 0.6333, 0.8731, 0.4068], ["Si", 0.8729, 0.6187, 0.4026], ["Si", 0.9983, 0.2508, 0.3609], ["Si", 0.2483, 0.9954, 0.3607], ["Si", 0.9998, 0.7511, 0.361], ["Si", 0.2513, 0.4981, 0.3609], ["Si", 0.5015, 0.2556, 0.3606], ["Si", 0.7533, 0.9999, 0.3608], ["Si", 0.5017, 0.7534, 0.3609], ["Si", 0.744, 0.4923, 0.3613], ["Si", 0.125, 0.125, 0.3154], ["Si", 0.375, 0.375, 0.3154], ["Si", 0.125, 0.625, 0.3154], ["Si", 0.375, 0.875, 0.3154], ["Si", 0.625, 0.125, 0.3154], ["Si", 0.875, 0.375, 0.3154], ["Si", 0.625, 0.625, 0.3154], ["Si", 0.875, 0.875, 0.3154], ["Si", 0.0, 0.0, 0.2703], ["Si", 0.25, 0.25, 0.2703], ["Si", 0.0, 0.5, 0.2703], ["Si", 0.25, 0.75, 0.2703], ["Si", 0.5, 0.0, 0.2703], ["Si", 0.75, 0.25, 0.2703], ["Si", 0.5, 0.5, 0.2703], ["Si", 0.75, 0.75, 0.2703], ["Si", 0.125, 0.375, 0.2253], ["Si", 0.375, 0.125, 0.2253], ["Si", 0.125, 0.875, 0.2253], ["Si", 0.375, 0.625, 0.2253], ["Si", 0.625, 0.375, 0.2253], ["Si", 0.875, 0.125, 0.2253], ["Si", 0.625, 0.875, 0.2253], ["Si", 0.875, 0.625, 0.2253], ["Si", 0.0, 0.25, 0.1802], ["Si", 0.25, 0.0, 0.1802], ["Si", 0.0, 0.75, 0.1802], ["Si", 0.25, 0.5, 0.1802], ["Si", 0.5, 0.25, 0.1802], ["Si", 0.75, 0.0, 0.1802], ["Si", 0.5, 0.75, 0.1802], ["Si", 0.75, 0.5, 0.1802], ["Si", 0.125, 0.125, 0.1352], ["Si", 0.375, 0.375, 0.1352], ["Si", 0.125, 0.625, 0.1352], ["Si", 0.375, 0.875, 0.1352], ["Si", 0.625, 0.125, 0.1352], ["Si", 0.875, 0.375, 0.1352], ["Si", 0.625, 0.625, 0.1352], ["Si", 0.875, 0.875, 0.1352], ["Si", 0.9999, 0.0003, 0.0884], ["Si", 0.2492, 0.2515, 0.089], ["Si", 0.0068, 0.4941, 0.0916], ["Si", 0.2458, 0.7548, 0.0879], ["Si", 0.5062, 0.9954, 0.0907], ["Si", 0.7458, 0.2519, 0.0914], ["Si", 0.4954, 0.5041, 0.088], ["Si", 0.7501, 0.7501, 0.0898], ["Si", 0.1295, 0.3798, 0.0412], ["Si", 0.3762, 0.1186, 0.0486], ["Si", 0.112, 0.8718, 0.0389], ["Si", 0.3753, 0.6358, 0.0411], ["Si", 0.6171, 0.3697, 0.0451], ["Si", 0.8751, 0.1338, 0.0465], ["Si", 0.6351, 0.8783, 0.0416], ["Si", 0.8772, 0.6167, 0.0504], ["Si", 0.9745, 0.2778, 0.0006], ["Si", 0.2709, 0.981, 0.0026], ["Si", 0.9941, 0.717, 0.9969], ["Si", 0.2246, 0.5367, 0.9975], ["Si", 0.515, 0.2197, 0.0018], ["Si", 0.7397, 0.0326, 0.9987], ["Si", 0.4854, 0.7845, 0.9961], ["Si", 0.7684, 0.4773, 0.0075], ["O", 0.1179, 0.6181, 0.4602], ["O", 0.1097, 0.7197, 0.6699], ["O", 0.7164, 0.1554, 0.6746], ["O", 0.4012, 0.1876, 0.807], ["O", 0.8163, 0.0831, 0.5975], ["O", 0.2696, 0.672, 0.7585], ["Zr", 0.3893, 0.494, 0.7672], ["Zr", 0.9217, 0.1698, 0.7965], ["O", 0.0501, 0.0781, 0.6216], ["O", 0.617, 0.1193, 0.4675], ["O", 0.1045, 0.8675, 0.7674], ["O", 0.8296, 0.2721, 0.8946], ["Zr", 0.8768, 0.5171, 0.7564], ["Zr", 0.9101, 0.4254, 0.8713], ["O", 0.5412, 0.95, 0.6341], ["O", 0.7826, 0.2747, 0.5021], ["O", 0.0823, 0.8007, 0.8619], ["Zr", 0.4161, 0.4471, 0.6524], ["O", 0.2199, 0.093, 0.8656], ["O", 0.4739, 0.7526, 0.5478], ["O", 0.1596, 0.9409, 0.5579], ["O", 0.2977, 0.4897, 0.9543], ["O", 0.9666, 0.0467, 0.8517], ["O", 0.3741, 0.8812, 0.9841], ["O", 0.1101, 0.6281, 0.9815], ["O", 0.0325, 0.6027, 0.7925], ["O", 0.281, 0.2064, 0.607], ["O", 0.9049, 0.6141, 0.6314], ["O", 0.0481, 0.5166, 0.7096], ["O", 0.2378, 0.3415, 0.7663], ["Zr", 0.7411, 0.5022, 0.6365], ["Zr", 0.8824, 0.7853, 0.6648], ["Zr", 0.1354, 0.9539, 0.8326], ["Zr", 0.6436, 0.5547, 0.8324], ["O", 0.7323, 0.6308, 0.776], ["Zr", 0.09, 0.5519, 0.6356], ["O", 0.785, 0.5354, 0.5635], ["O", 0.2334, 0.9541, 0.6647], ["Hf", 0.0932, 0.6973, 0.7388], ["O", 0.0049, 0.9228, 0.6784], ["O", 0.8089, 0.4393, 0.8154], ["Zr", 0.3415, 0.8976, 0.5336], ["O", 0.7435, 0.1289, 0.8135], ["Zr", 0.9085, 0.1207, 0.911], ["O", 0.0387, 0.4286, 0.5887], ["O", 0.9462, 0.0932, 0.7335], ["Zr", 0.8443, 0.7084, 0.556], ["O", 0.6658, 0.6817, 0.6569], ["Zr", 0.3506, 0.1357, 0.9144], ["O", 0.3968, 0.0617, 0.5609], ["O", 0.4415, 0.5098, 0.5019], ["Zr", 0.1031, 0.2607, 0.6126], ["Zr", 0.68, 0.2126, 0.6109], ["O", 0.2083, 0.1774, 0.7034], ["Zr", 0.1013, 0.3357, 0.7178], ["O", 0.3196, 0.9873, 0.7455], ["Zr", 0.615, 0.6578, 0.725], ["O", 0.8725, 0.3843, 0.9847], ["O", 0.6272, 0.6261, 0.4652], ["Zr", 0.3952, 0.827, 0.7712], ["O", 0.8038, 0.0119, 0.9493], ["O", 0.4308, 0.953, 0.481], ["O", 0.1312, 0.1199, 0.4638], ["O", 0.9619, 0.4728, 0.4946], ["Hf", 0.3688, 0.4833, 0.8941], ["O", 0.771, 0.9278, 0.6793], ["O", 0.1904, 0.6546, 0.5918], ["Zr", 0.3644, 0.0396, 0.6286], ["Zr", 0.3794, 0.184, 0.738], ["O", 0.5306, 0.9026, 0.8134], ["Zr", 0.1345, 0.0111, 0.7232], ["O", 0.4479, 0.2478, 0.9548], ["O", 0.5614, 0.2414, 0.5637], ["O", 0.306, 0.3032, 0.8859], ["O", 0.6984, 0.5598, 0.9697], ["O", 0.2049, 0.4116, 0.657], ["Zr", 0.4632, 0.8193, 0.8765], ["O", 0.4595, 0.1287, 0.6759], ["O", 0.8147, 0.7538, 0.4944], ["Zr", 0.1554, 0.6403, 0.8476], ["O", 0.2866, 0.4866, 0.8305], ["Zr", 0.5629, 0.0826, 0.8187], ["O", 0.2738, 0.7357, 0.5033], ["O", 0.709, 0.7895, 0.5826], ["O", 0.5407, 0.4365, 0.7922], ["O", 0.337, 0.6718, 0.8836], ["O", 0.4958, 0.6619, 0.7851], ["Zr", 0.1523, 0.8433, 0.6176], ["Hf", 0.5429, 0.7752, 0.6098], ["O", 0.3023, 0.2648, 0.4948], ["O", 0.0145, 0.2049, 0.9549], ["O", 0.3573, 0.4223, 0.582], ["O", 0.3447, 0.8546, 0.6035], ["O", 0.1223, 0.1139, 0.7873], ["Zr", 0.9735, 0.0311, 0.5605], ["O", 0.9602, 0.834, 0.594], ["Zr", 0.6052, 0.0066, 0.6954], ["O", 0.8073, 0.3394, 0.6073], ["O", 0.5446, 0.8344, 0.722], ["O", 0.5869, 0.3891, 0.6382], ["O", 0.8933, 0.743, 0.9568], ["O", 0.5416, 0.4861, 0.8829], ["Zr", 0.2145, 0.2622, 0.8292], ["O", 0.3083, 0.8562, 0.8303], ["O", 0.9534, 0.9888, 0.4973], ["O", 0.6252, 0.1245, 0.9878], ["Zr", 0.7299, 0.691, 0.9283], ["O", 0.0288, 0.2934, 0.8388], ["O", 0.0076, 0.217, 0.5537], ["Zr", 0.8904, 0.3753, 0.5424], ["O", 0.9498, 0.3336, 0.7565], ["O", 0.9914, 0.265, 0.667], ["Hf", 0.3865, 0.254, 0.552], ["O", 0.7912, 0.5692, 0.8844], ["O", 0.2395, 0.0553, 0.957], ["Zr", 0.8962, 0.086, 0.6671], ["O", 0.7595, 0.498, 0.7026], ["O", 0.5459, 0.767, 0.9455], ["O", 0.621, 0.7279, 0.8675], ["O", 0.4113, 0.3548, 0.7126], ["O", 0.0657, 0.524, 0.8832], ["O", 0.5531, 0.0927, 0.7521], ["O", 0.4485, 0.6123, 0.6161], ["Zr", 0.3604, 0.5991, 0.5533], ["O", 0.9032, 0.7076, 0.7229], ["O", 0.4614, 0.5714, 0.704], ["O", 0.4761, 0.0179, 0.8858]]}, "definitions": "The barrier for holes is the channel's valence edge less the insulator's, and that for electrons is the insulator's conduction edge less the channel's. By our own rule, the glass's valence edge passes over one filled level for every 20 anions, which in oxides usually puts it 0.2 to 0.7 eV under the highest, and with nitrogen can put it further. Its conduction edge passes over up to as many empty levels that are spread over fewer than ten atoms.", "run_times": ["r²SCAN and HSE06 on the channel's crystal in our DFT code (8 atoms): 26 s on 16 vCPUs (Intel Xeon).", "melt, quench and vibrations of the glass with PET-MAD, 6 runs (99 atoms): 2,124 to 2,845 s each on 4 vCPUs (AMD EPYC).", "r²SCAN relaxation of the glass in our DFT code, 6 runs (99 atoms): 138 to 307 s each on 16 vCPUs (AMD EPYC).", "levels of the glass in our DFT code, once with HSE06 and twice with dielectric-dependent PBE0, 6 runs (99 atoms): 221 to 571 s each on 16 vCPUs (AMD EPYC, Intel Xeon).", "melt and quench of the insulator on the channel with PET-MAD, 10 runs (215 atoms): 540 to 1,748 s each on 16 vCPUs (AMD EPYC, Intel Xeon).", "r²SCAN relaxation of the stack in our DFT code, 10 runs (215 atoms): 128 to 600 s each on 16 vCPUs (AMD EPYC, Intel Xeon)."]}